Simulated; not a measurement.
{"formula": "MgHgS2", "space_group": "P-4m2", "property": "band gap under pressure", "method": {"name": "r²SCAN, from cells of slightly less and more volume with the shape and atoms relaxed, at 0 K", "program": "dft", "known_error": "In our tests of r²SCAN on nine mostly stiff crystals without moments, the gap's dE/d ln V was on average 1.0 eV from the measured one and its dE/dP 7 meV per GPa, though a soft crystal's error per GPa can be many times that."}, "notes": ["The slopes leave out spin–orbit coupling, which can change them.", "The remaining notes are on the crystal's structure and ground state.", "The gap in r²SCAN is typically 20 to 30% too narrow, by our tests."], "values": {"gap_slope_with_pressure_meV_per_GPa": 44.4, "gap_slope_with_log_volume_eV": -2.61, "least_direct_gap_slope_with_log_volume_eV": -2.61, "hydrostatic_bulk_modulus_GPa": 58.8}, "structure": {"cell": {"a": 4.121, "c": 5.711}, "sites": [["Mg", "1a", 0, 0, 0], ["Hg", "1c", 0.5, 0.5, 0.5], ["S", "2g", 0, 0.5, 0.233]], "relaxed_in": "r²SCAN", "starting_structure": "a calculated one, made by putting other elements into a structure from the Materials Project or the Crystallography Open Database and relaxing it with the learned potential PET-OMat"}, "ground_state": {"method": "r²SCAN", "program": "dft", "energy_above_hull_meV_per_atom": 37, "band_gap_eV": 1.52, "band_gap_with_spin_orbit_eV": 1.51, "magnetic_order": "none"}, "notes_on_the_results": {"notes": ["With 2% less and more volume (steps of 0.02 in ln V), and the shape and atoms relaxed, the pressure changes by +1.23 and −1.13 GPa, which is a bulk modulus of 58.8 GPa. Each 1% of volume changes a by 0.29% and c by 0.43%.", "The r²SCAN gap changes by +52 meV when squeezed and by −52 meV when stretched, so dE/d ln V is −2.61 eV and dE/dP is 44.4 meV per GPa.", "The gap stays direct, so the least direct gap has nearly the same slope."]}, "run_times": {"this_property": ["r²SCAN relaxation in a fixed cell, 5 runs (4 atoms, 392 k-points): from 10 s (1 step) to 13 s (2 steps) on 4 vCPUs (AMD EPYC), summing to 57 s.", "r²SCAN single point with band energies, 3 runs (4 atoms, 96 k-points, bands at 64 k-points): 8 to 17 s each on 4 vCPUs, summing to 34 s.", "Together these used 6.1 vCPU-minutes."]}}